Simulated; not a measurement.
{"formula": "Ho2Sn2O7", "space_group": "Fd-3m", "property": "Bader charges", "method": {"name": "r²SCAN, with Bader's analysis of the density", "program": "our DFT code", "known_error": "In our tests on ten compounds of lanthanides with 4f in the core, our DFT code's charge on the lanthanide was 0.03 to 0.08 e higher than VASP's, and no other element's differed by more."}, "notes": ["Sites are numbered by element in the order of the structure's list, and are given only where an element's atoms differ by 0.05 e or more.", "A Bader charge is not an oxidation state: in a salt it's usually smaller, and in an alloy it also counts how the atoms share the space.", "Our own script averages the atoms' charges, and gives any maximum of the density on a bond between two like atoms of a non-metal or metalloid to those atoms.", "The values leave out spin–orbit coupling.", "The remaining notes are on the crystal's structure and ground state.", "Ho is calculated as trivalent, with its 4f electrons held in the core, so their moment and levels are left out. Its PAW file is pslibrary's, regenerated with an added f projector that was set by agreement with VASP.", "The gap in r²SCAN is usually too narrow, but the 4f levels that are left out, above all Pr's and Tb's, can really lie inside a wide gap, and make the real one narrower still.", "The ground state's values with spin–orbit coupling are our DFT code's without it, plus the changes that VASP finds in r²SCAN, since our DFT code can't add it with our PAW files that hold 4f electrons in the core."], "values": {"mean_charges_e": {"Ho": 2.25, "Sn": 2.58, "O": -1.38}, "charges_of_unlike_sites_e": {"O1": -1.44, "O2": -1.37}, "mean_basin_volumes_Å3": {"Ho": 13.1, "Sn": 9.9, "O": 13.2}}, "structure": {"origin_choice": 2, "cell": {"a": 10.355}, "sites": [["Ho", "16c", 0, 0, 0], ["Sn", "16d", 0.5, 0.5, 0.5], ["O", "8a", 0.125, 0.125, 0.125], ["O", "48f", 0.4112, 0.125, 0.125]], "relaxed_in": "r²SCAN", "starting_structure": "a calculated one from the Materials Project"}, "ground_state": {"method": "r²SCAN", "program": "our DFT code", "energy_above_hull_meV_per_atom": 0, "magnetic_order_without_4f_moments": "none"}, "run_times": {"this_property": ["Our DFT code, r²SCAN single point with Bader charges (22 atoms, 5×5×5 k-mesh): 21 s on 4 vCPUs (AMD EPYC)."]}}